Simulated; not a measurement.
{"formula": "Ba3As2P4O16", "space_group": "C2/c", "property": "point defect", "of": {"defect": "La on Ba's site", "site": ["Ba", "4e", 0, 0.0321, 0.25]}, "method": {"name": "r²SCAN supercell at one k-point, searched from several starting structures in PBEsol, corrected for its size, and set against HSE06's band edges", "program": "VASP 6.6.1, with our DFT code for the band edges and the permittivity, and pydefect 0.10.1 for the correction"}, "notes": ["This La has its usual valence at a charge of +1, so at −1 and −2 the last electrons may be trapped on the host's atoms beside it. Only the nearest neighbours are listed, so longer bonds may be left out.", "The remaining notes are on the crystal's structure and ground state.", "The gap in r²SCAN is typically 20 to 30% too narrow, by our tests."], "caution": "Some of these results are doubtful; see the notes after them.", "structure": {"cell": {"a": 20.761, "b": 8.51, "c": 8.934, "beta": 107.73}, "sites": [["Ba", "4e", 0, 0.0321, 0.25], ["Ba", "8f", 0.2125, 0.0695, 0.7742], ["As", "8f", 0.0946, 0.4818, 0.6779], ["P", "8f", 0.1185, 0.2011, 0.0099], ["P", "8f", 0.1413, 0.3057, 0.4436], ["O", "8f", 0.0657, 0.2972, 0.3834], ["O", "8f", 0.0838, 0.07, 0.072], ["O", "8f", 0.0844, 0.3641, 0.0389], ["O", "8f", 0.1027, 0.1924, 0.8319], ["O", "8f", 0.163, 0.381, 0.6169], ["O", "8f", 0.1647, 0.4337, 0.339], ["O", "8f", 0.1823, 0.1588, 0.4561], ["O", "8f", 0.1945, 0.2054, 0.0928]], "relaxed_in": "r²SCAN", "starting_structure": "a guess, made by putting other elements into another crystal's structure, and relaxing or resizing it with learned potentials"}, "values": {"stable_charges": null, "transition_levels": null}, "ground_state": {"method": "r²SCAN", "program": "our DFT code", "energy_above_hull_meV_per_atom": 0, "magnetic_order": "none"}, "notes_on_the_results": {"notes": ["Charges from +1 to −3 were calculated, in a supercell of 100 atoms whose images lie 11.2 Å apart. There, at one mean-value k-point, away from Γ, VASP relaxed 19 defect structures with PBEsol, and then, with r²SCAN, the best at each charge that the defect held. A relaxation stops, often at its first step in the second functional, once it is predicted to gain under 4 meV more in the first or 8 meV in the second, and that gain is counted. One that runs out of steps may have up to 50 meV left. The size correction (after Kumagai and Oba) uses a static permittivity of 7.0 to 10.0 by axis. Of two sites it is on the one that is lowest at a charge of +1, by 0.42 eV in PBEsol. Its other charges were started only there, and on another site its levels may differ.", "The band edges are HSE06's, by our DFT code, 6.2 eV apart. Aligned by the mean electrostatic potential, HSE06's valence-band top lies 0.79 eV below r²SCAN's, and its conduction-band bottom 0.40 eV above r²SCAN's, whose gap is 4.98 eV with the supercell's settings. Unless it is said below, a deep level stays put while those edges move, so its depth changes by that edge's shift.", "The defect's levels aren't settled, since at a charge of −1 a run didn't finish or didn't settle, and at a charge of −3 the whole cell rearranged. Started from the same rearrangement, the perfect supercell gains nothing that matters in PBEsol, so the rearrangement is the defect's own, and reaches too far for this cell.", "The study goes on without counting those runs of the defect, so none of the numbers below is settled. That leaves no calculated state at a charge of −3, though one there may be stable. It may lie far lower, so any formation energy below may be far too high, and any charge beyond those that were calculated is a guess. As the Fermi level rises through the gap, the defect's charge goes from +1 to −1, then −2. (+1/−1) lies 4.19 eV above the valence-band top and 1.97 eV below the conduction-band bottom. It takes more than one electron at once, but there the charge 0 lies 0.06 eV higher, so near that a negative U isn't shown. (−1/−2) lies 4.65 eV above the valence-band top and 1.52 eV below the conduction-band bottom. A missing state could only deepen the donor level.", "At a charge of +1, it has 8 O at 2.49 to 2.79 Å, where Ba had 8 O at 2.71 to 3.00 Å. At a charge of −1, it has 8 O at 2.43 to 2.94 Å, where Ba had 8 O at 2.71 to 3.00 Å, and 2 As atoms have moved 0.7 to 0.8 Å off their sites. At a charge of −2, with one unpaired electron and 61% of the atoms' spin on one As, it has 7 O at 2.38 to 2.63 Å, where Ba had 8 O at 2.71 to 3.00 Å (of which 1 O is now 3.26 Å away), and 2 As atoms have moved 0.8 to 0.9 Å off their sites.", "Formation energy, not settled: 0.45 eV with the Fermi level in mid-gap (−2.64 eV at the valence-band top and −1.94 eV at the conduction-band bottom), under the conditions of growth that favour the defect most, with chemical potentials, counted from the elements at 0 K, of −8.56 eV for La and −6.44 eV for Ba, in equilibrium with elemental As, solid AsPO₄ from the Materials Project and solid LaPO₄ from the Materials Project. Where the energy is below zero, the defect would form until it had moved the Fermi level.", "At a charge of −1 the defect can capture a hole from the valence-band top, which frees 4.14 eV. Its luminescence isn't settled, since its levels aren't, so these numbers are only for information. The atoms then move, by 10.7 amu^½ Å in mass-weighted distance, and give 1.86 eV to phonons, so the emission peaks at 2.28 eV. Of that relaxation, 0.30 eV is the correction for the cell's size, mostly for the ions' polarisation beyond it. The motion and its forces are only those within the cell. By the forces that set off that motion, the phonons' mean energy is 44 meV, and so the Huang–Rhys factor is 42. That makes the band 0.67 eV wide at half its height in the cold, and 0.81 eV at 300 K. The two states' parabolas cross 0.70 eV up, which is the classical barrier to capture without light. Any error in HSE06's gap passes into these energies. This capture is at the level (0/−1), 4.14 eV above the valence-band top and 2.03 eV below the conduction-band bottom. That isn't among the levels above, since the state at a charge of 0 misses being stable by 0.06 eV where it comes nearest. In that state, with one unpaired electron and 76% of the atoms' spin on one As, it has 8 O at 2.44 to 2.79 Å, where Ba had 8 O at 2.71 to 3.00 Å.", "At a charge of −1 and −3 at least one starting structure didn't settle, or rearranged the whole cell, and is left out. Where La has a partly filled d or f shell, its levels are less sure, since r²SCAN misplaces such a shell.", "These further numbers aren't settled. A state at a charge of −3 isn't counted, since the whole cell rearranged. If it is counted, then by r²SCAN's own states, at +1, 0, −1, −2 and −3, (−2/−3) lies 1.30 eV below the conduction-band bottom."], "on_the_method": {"known_error": "Twenty donors' levels were 0.15 eV from measured ones on average, but the seven deeper than 0.1 eV were 0.4 off and the worst 1.4; formation energies were 0.5 eV off for Schottky and Frenkel pairs, nearly all in halides, and a like calculation of neutral oxygen vacancies was 0.8 eV off."}}, "run_times": {"this_property": ["Our DFT code, r²SCAN single point (50 atoms, 15 k-points): 16 s on 16 vCPUs (Intel Xeon).", "Our DFT code, HSE06 single point with band energies (50 atoms, 9 k-points, bands at 3 k-points): 8.6 min on 16 vCPUs (Intel Xeon).", "Our DFT code, r²SCAN single point with band energies (50 atoms, 36 k-points, bands at 4 k-points): 11 s on 16 vCPUs (AMD EPYC).", "Our DFT code, r²SCAN DFPT Γ-point phonons, permittivity and Born charges with their ground state (50 atoms, 15 k-points, further k-points of its own for the field's response): 4.7 min on 16 vCPUs (Intel Xeon).", "pydefect, finite-size charge corrections, 16 runs: 2 to 3 s each on 4 vCPUs (AMD EPYC), summing to 40 s.", "Its runs, timed or not, include those on the perfect crystal, and any on an element, but not those behind its hull of competing phases."]}}